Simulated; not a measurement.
{"formula": "Mg(OH)2", "space_group": "P-3m1", "property": "an error bar on a formation energy", "method": {"name": "BEEF-vdW's ensemble, starting from the crystal as relaxed in r²SCAN+rVV10", "program": "VASP 6.6.1", "settings": {"compare": "elements"}, "run_in": "BEEF-vdW", "as_run": ["Energies in BEEF-vdW, by VASP. Each spread is one standard deviation over its ensemble of functionals, with the structures and densities held.", "The crystal was relaxed again in BEEF-vdW, and its volume grew by 17.3%."], "by_quantity": ["formation energy: BEEF-vdW, with its ensemble's spread"], "in_general": "The crystal, its elements and competing phases are relaxed in BEEF-vdW, a trained functional with an ensemble of variants (Wellendorff et al., 2012). Of our 124 nonmagnetic compounds, 65% had a measured enthalpy within one spread. BEEF-vdW's formation enthalpies were 0.18 eV per atom too shallow for insulators, 0.12 for carbides, nitrides and borides, and about right for intermetallics. The spread misses errors that all variants share, as in NiO. VASP gives the energies, their parts, forces and stresses, and ASE makes the ensemble's members from the parts. Our own scripts step the structures to their minima, take differences between phases, and work out the members' spread and shares."}, "notes": ["Energies in BEEF-vdW, by VASP. Each spread is one standard deviation over its ensemble of functionals, with the structures and densities held.", "It wasn't set against any competing phase."], "caution": "Some of these results are doubtful; see the notes after them.", "structure": {"cell": {"a": 3.134, "c": 4.612}, "sites": [["Mg", "1a", 0, 0, 0], ["O", "2d", "1/3", "2/3", 0.2249], ["H", "2d", "1/3", "2/3", 0.4333]], "relaxed_in": "r²SCAN+rVV10", "starting_structure": "a measured one from the Crystallography Open Database"}, "values": {"formation_energy_in_BEEF-vdW_in_eV_per_atom": "-1.725 (relaxed again to a c axis 12% longer than its ground state's)", "spread_of_the_formation_energy_over_BEEF-vdW's_ensemble_in_eV_per_atom": "0.18 (relaxed again to a c axis 12% longer than its ground state's)"}, "notes_on_the_results": {"notes": ["The crystal was relaxed again in BEEF-vdW, and its volume grew by 17.3%.", "Formation energy: −1.725 eV per atom, with a spread of 0.180, from hcp Mg (space group P6_3/mmc), O₂ molecules and H₂ molecules.", "In BEEF-vdW the crystal relaxed again to a c axis 12% longer than its ground state's. So a difference from a value for the ground state's structure may be partly the structure's."], "on_the_method": {"uncertainty_of_the_calculation": {"formation energy": "0.18 eV per atom"}}}, "run_times": {"this_calculation": ["VASP, BEEF-vdW single point (5 atoms, 144 k-points, light settings): 8 s on 16 vCPUs (AMD EPYC).", "The learned potential PET-OMat, finite-difference Hessian to precondition DFT's relaxation, 3 runs (5 atoms): 9 to 10 s each on 4 vCPUs (AMD EPYC), summing to 28 s.", "VASP, BEEF-vdW relaxation, 3 runs (5 atoms): from 32 s (144 k-points, 3 steps) to 1.7 min (144 k-points, 9 steps) on 16 vCPUs (AMD EPYC), summing to 3.3 min.", "VASP, BEEF-vdW single point with its error ensemble, 4 runs: from 15 s (5 atoms, 450 k-points) to 4.4 min (2 atoms, 1 k-point, spin-polarised) on 16 vCPUs (AMD EPYC), summing to 7.5 min.", "Together these used 2.9 vCPU-hours."]}}